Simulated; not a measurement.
{"formula": "Nd3Sb5O12", "space_group": "I-43m", "property": "band gap under pressure", "method": {"name": "r²SCAN, from cells of slightly less and more volume with the shape and atoms relaxed, at 0 K", "program": "our DFT code", "known_error": "In our tests of r²SCAN on nine mostly stiff crystals without moments, the gap's dE/d ln V was on average 1.0 eV from the measured one and its dE/dP 7 meV per GPa, though a soft crystal's error per GPa can be many times that; none of those tests used our PAW files with 4f in the core."}, "notes": ["The slopes leave out spin–orbit coupling, which can change them.", "The remaining notes are on the crystal's structure and ground state.", "Nd is calculated as trivalent, with its 4f electrons held in the core, so their moment and levels are left out. Its PAW file is pslibrary's, regenerated with an added f projector that was set by agreement with VASP.", "The gap in r²SCAN is usually too narrow, but the 4f levels that are left out, above all Pr's and Tb's, can really lie inside a wide gap, and make the real one narrower still.", "The ground state's values with spin–orbit coupling are our DFT code's without it, plus the changes that VASP finds in r²SCAN, since our DFT code can't add it with our PAW files that hold 4f electrons in the core."], "caution": "Some of these results are doubtful; see the notes after them.", "structure": {"cell": {"a": 11.048}, "sites": [["Nd", "12d", 0.25, 0.5, 0], ["Sb", "8c", 0.2465, 0.2465, 0.2465], ["Sb", "12e", 0.2803, 0, 0], ["O", "24g", 0.0977, 0.0977, 0.391], ["O", "24g", 0.1383, 0.1383, 0.6658]], "relaxed_in": "r²SCAN", "starting_structure": "a calculated one from the Materials Project"}, "values": {"gap_slope_with_pressure_meV_per_GPa": null, "gap_slope_with_log_volume_eV": null, "least_direct_gap_slope_with_log_volume_eV": null, "hydrostatic_bulk_modulus_GPa": 63.9}, "ground_state": {"method": "r²SCAN", "program": "our DFT code", "energy_above_hull_meV_per_atom": 0, "band_gap_eV": 3.64, "band_gap_with_spin_orbit_eV": 3.62, "magnetic_order_without_4f_moments": "none"}, "notes_on_the_results": {"notes": ["With 2% less and more volume (steps of 0.02 in ln V), and the shape and atoms relaxed, the pressure changes by +1.34 and −1.22 GPa, which is a bulk modulus of 63.9 GPa.", "The r²SCAN gap changes by −59 meV when squeezed and by +46 meV when stretched. Those make no single slope. The squeezed side alone gives a dE/d ln V of 2.96 eV and the stretched side 2.30, and neither counts as a result.", "The least direct gap changes by −61 meV when squeezed and by +47 meV when stretched. Those make no single slope. The squeezed side alone gives a dE/d ln V of 3.04 eV and the stretched side 2.35, and neither counts as a result."]}, "run_times": {"this_property": ["Our DFT code, r²SCAN relaxation in a fixed cell, 3 runs (40 atoms, 4×4×4 k-mesh): from 31 s (3 steps) to 47 s (5 steps) on 16 vCPUs (AMD EPYC), summing to 2.0 min.", "Our DFT code, r²SCAN single point with band energies, 3 runs (40 atoms, 3×3×3 k-mesh, bands at 16 k-points): 20 to 27 s each on 16 vCPUs, summing to 69 s.", "Together these used 50 vCPU-minutes."]}}